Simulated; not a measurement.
{"formula": "C14H18CoN12O8", "space_group": "P-1", "property": "refractive index and optical absorption", "method": {"name": "r²SCAN+rVV10 by independent particles, moved to HSE06's gap, without excitons, local fields, phonons or spin–orbit coupling", "program": "dft", "known_error": "We have no test on magnets, and in our tests on 54 other crystals with direct gaps over 1.2 eV, it missed the refractive index measured below the gap by 3% on average."}, "notes": ["The onsets share the error of HSE06's gap. In our tests on 44 magnetic insulators of 3d metals, HSE06 missed the measured gap, mostly an edge of absorption, by 0.7 eV on average, and was usually too wide.", "Coordinates of k are in the reciprocal axes of the conventional cell.", "The remaining notes are on the crystal's structure and ground state.", "Without a U, the gap in r²SCAN+rVV10 of a compound with moments on an open d shell can be several times too narrow.", "r²SCAN+rVV10 can choose the wrong magnetic order, or give one to a crystal that really has none."], "caution": "Some of these results are doubtful; see the notes after them.", "structure": {"cell": {"a": 7.023, "b": 8.617, "c": 9.116, "alpha": 71.99, "beta": 81.67, "gamma": 88.61}, "sites": [["Co", "1a", 0, 0, 0], ["C", "2i", 0.0375, 0.8809, 0.3424], ["C", "2i", 0.0891, 0.7807, 0.4812], ["C", "2i", 0.1625, 0.6998, 0.2191], ["C", "2i", 0.209, 0.5982, 0.3607], ["C", "2i", 0.2947, 0.4403, 0.3732], ["C", "2i", 0.3247, 0.8606, 0.8216], ["C", "2i", 0.4622, 0.1159, 0.2464], ["O", "2i", 0.1118, 0.1956, 0.0468], ["O", "2i", 0.23, 0.7429, 0.8127], ["O", "2i", 0.2634, 0.9692, 0.881], ["O", "2i", 0.3026, 0.4136, 0.8086], ["N", "2i", 0.0753, 0.8406, 0.211], ["N", "2i", 0.1735, 0.6389, 0.4917], ["N", "2i", 0.3197, 0.3731, 0.2587], ["N", "2i", 0.3532, 0.3421, 0.505], ["N", "2i", 0.395, 0.2322, 0.3264], ["N", "2i", 0.4175, 0.2107, 0.4734], ["H", "2i", 0.0369, 0.006, 0.6657], ["H", "2i", 0.0028, 0.2437, 0.0975], ["H", "2i", 0.0603, 0.8122, 0.5884], ["H", "2i", 0.1808, 0.2828, 0.9559], ["H", "2i", 0.1946, 0.6663, 0.113], ["H", "2i", 0.28, 0.5286, 0.795], ["H", "2i", 0.3068, 0.3995, 0.7062], ["H", "2i", 0.3747, 0.1281, 0.1541], ["H", "2i", 0.4429, -0.0058, 0.3306]], "relaxed_in": "r²SCAN+rVV10", "starting_structure": "a measured one from the Crystallography Open Database"}, "values": {"refractive_index_at_long_wavelengths": 1.69, "electronic_permittivity": 2.85, "refractive_index_at_589_nm": 1.73, "refractive_index_at_589_nm_by_polarisation": {"at 27° from a": 1.5, "at 19° from c": 1.77, "at 25° from b": 1.89}, "birefringence_at_long_wavelengths": 0.356, "birefringence_at_589_nm": 0.394, "abbe_number": 22, "onset_of_direct_absorption_at_1_per_μm_eV": 3.25, "onset_above_band_gap_eV": 0.03, "onset_of_direct_absorption_at_10_per_μm_eV": 3.3, "direct_absorption_at_589_nm_per_μm": 0, "efficiency_of_an_ideal_solar_cell_0.5_μm_thick_by_direct_absorption_percent": 2.4}, "ground_state": {"method": "r²SCAN+rVV10", "program": "dft", "energy_above_hull_meV_per_atom": 236, "magnetic_order": "ferromagnetic", "kind_of_order_is_decided_in_this_method": false}, "notes_on_the_results": {"notes": ["Every transition is moved up by 1.75 eV, which makes the least direct gap 3.24 eV, as in HSE06. The band gap in HSE06 is 3.22 eV, and without phonons nothing is absorbed between the two.", "The transition across r²SCAN+rVV10's least direct gap, at the zone-boundary point k = (0.5, 0, 0.5), is forbidden or nearly so: its Kane energy 2|p|²/m is under 0.01 eV. The first transition at that point whose mean Kane energy is 1 eV or more lies 2.40 eV higher. But absorption is strong just above that gap, so the transition across the least direct gap doesn't describe the edge.", "Some polarisation reaches 1 per μm at 3.24 eV, and at 3.70 eV all of them do, a spread of 0.45 eV. The first polarisation lies at 41° from c and the last at 30° from a, 88° apart.", "Up to 10 eV, the mean ε₂, smoothed, has 6 peaks, of which the lowest in energy and the most prominent are 0.56 at 3.4 eV, 3.0 at 6.1 eV, 2.1 at 6.6 eV and 2.6 at 8.1 eV.", "The shift exceeds the gap that it corrects, so the strength of the absorption near the edge is uncertain. Where that absorption is strong, the index is uncertain too, even at long wavelengths. In a magnet one shift for all transitions is crude, and those within an ion's own shell, which colour many such crystals, are missing. Local fields would lower the index and the absorption most for light polarised perpendicular to its chains.", "The remaining notes are on the crystal's structure and ground state.", "Its volume ends 7% smaller than in the measured structure from which it began. The calculation leaves out thermal and zero-point expansion.", "The magnetic order is undecided, since the lowest states are too close to rank with confidence. The spins lie 7.0 Å or more apart and hardly couple, so they would be paramagnetic at all but the lowest temperatures."]}, "run_times": {"this_property": ["HSE06 single point with band energies (53 atoms, 18 k-points, bands at 6 k-points, spin-polarised): 1.9 min on 32 vCPUs (AMD EPYC).", "r²SCAN+rVV10 single point with independent-particle optics, 2 runs (53 atoms, 96 k-points, spin-polarised): 4.4 min (1 k-point for the optics, 69 empty bands) and 53 min (132 empty bands) on 16 vCPUs (AMD EPYC).", "Together these used 16 vCPU-hours."]}}